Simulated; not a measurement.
{"formula": "TlGaUCl6", "space_group": "P-31c", "property": "refractive index and optical absorption", "method": {"name": "r²SCAN+U by independent particles, moved to HSE06's gap, without excitons, local fields, phonons or spin–orbit coupling", "program": "dft", "known_error": "We have no test on magnets, and in our tests on 54 other crystals with direct gaps over 1.2 eV, it missed the refractive index measured below the gap by 3% on average."}, "notes": ["In a magnet one shift for all transitions is crude, and those within an ion's own shell, which colour many such crystals, are missing. With Tl and uranium, spin–orbit coupling could lower the edge by anything from almost nothing to about 1.2 eV, and no value from this spectrum is corrected for that. If p, d or f levels of Tl and uranium form a band edge, spin–orbit coupling mixes them, which can brighten a weak or forbidden transition, though not one that parity forbids, and can shrink the spread between polarisations. r²SCAN+U misplaces the f levels of uranium, so the transitions from or to them are unreliable.", "Spin–orbit coupling, which is left out, splits a partly filled f shell, and may change the gap and this spectrum markedly.", "The onsets share the error of HSE06's gap. We have no test on such magnets, and in our tests on four magnetic dioxides of actinides HSE06 missed the measured gap by 0.3 eV on average.", "The remaining notes are on the crystal's structure and ground state.", "The ground state's moments on uranium are the spins alone, without the orbital moments that spin–orbit coupling brings. The real moments on uranium, and their order, may be quite different, or they may vanish.", "In our tests on UO₂, CeO₂ and CeF₃, the gap in r²SCAN+U was about 1 to 3 eV too narrow (against the measured gaps in Chen and Kaltsoyannis, J. Phys. Chem. C 126, 11426, 2022; Lukens et al., Chemical Science, 2023; and Itoh et al., Journal of Luminescence, 2009).", "With spin–orbit coupling a gap in r²SCAN+U is usually too narrow, so it needn't be nearer the real one than the gap without.", "r²SCAN+U can choose the wrong magnetic order, or give one to a crystal that really has none."], "caution": "Some of these results are doubtful; see the notes after them.", "values": {"refractive_index_at_long_wavelengths": 1.81, "electronic_permittivity": 3.26, "refractive_index_at_589_nm": 1.85, "refractive_index_at_589_nm_by_polarisation": {"across c": 1.87, "along c": 1.81}, "birefringence_at_long_wavelengths": 0.054, "birefringence_at_589_nm": 0.063, "abbe_number": 23, "onset_of_direct_absorption_at_1_per_μm_eV": 3.53, "onset_above_band_gap_eV": 0.83, "onset_of_direct_absorption_at_10_per_μm_eV": 4.41, "direct_absorption_at_589_nm_per_μm": 0, "efficiency_of_an_ideal_solar_cell_0.5_μm_thick_by_direct_absorption_percent": 2.1}, "structure": {"cell": {"a": 7.46, "c": 12.837}, "sites": [["Tl", "2b", 0, 0, 0], ["Ga", "2c", "1/3", "2/3", 0.25], ["U", "2d", "2/3", "1/3", 0.25], ["Cl", "12i", 0.0356, 0.384, 0.6324]], "relaxed_in": "r²SCAN+U (U = 1 eV on uranium)", "starting_structure": "a calculated one from the Alexandria database"}, "ground_state": {"method": "r²SCAN+U", "program": "dft", "energy_above_hull_meV_per_atom": 122, "magnetic_order": "ferromagnetic", "kind_of_order_is_decided_in_this_method": false}, "notes_on_the_results": {"notes": ["Every transition is moved up by 1.22 eV, which makes the least direct gap 2.76 eV, as in HSE06. The band gap in HSE06 is 2.70 eV, and without phonons nothing is absorbed between the two.", "The transition across r²SCAN+U's least direct gap, at Γ, is forbidden or nearly so: its Kane energy 2|p|²/m is under 0.01 eV. The first transition at that point whose mean Kane energy is 1 eV or more lies 2.36 eV higher.", "Direct absorption that is under 1 per μm, but can still matter in a thick piece, begins at the least direct gap of 2.76 eV.", "Some polarisation reaches 1 per μm at 3.52 eV, but from 3.85 to 4.07 eV none does, and only at 4.32 eV do they all. By axis, it is first reached at 3.52 eV across c and 4.32 eV along c. In between, the strongest absorption falls back to 0.00 per μm, at 3.95 eV.", "Up to 10 eV, the mean ε₂, smoothed by 0.1 eV, has peaks of 0.16 at 3.6 eV, 0.51 at 4.4 eV, 4.9 at 6.6 eV and 6.1 at 7.9 eV.", "Sunlight (AM1.5G) offers 4.0 mA/cm² above the band gap of 2.70 eV, of which a film 500 nm thick on a mirror, with no reflection at its front, absorbs 1.0 by direct transitions. With only the radiative loss of a perfect absorber with that gap, a film's efficiency would be 2.1%.", "A weaker band lies below the main absorption, and the onset at 1 per μm may be either's.", "The remaining notes are on the crystal's structure and ground state.", "The magnetic order is undecided, since the lowest states are too close to rank with confidence. The spins lie 7.5 Å or more apart and hardly couple, so they would be paramagnetic at all but the lowest temperatures.", "The gap depends on the order: in r²SCAN+U and on the same k-points, another state, with opposed spins and no net moment, has a gap that is 0.13 eV wider."]}, "run_times": {"this_property": ["HSE06 single point with band energies (18 atoms, 18 k-points, bands at 2 k-points, spin-polarised): 9.0 min on 16 vCPUs (Intel Xeon).", "HSE06 single point with band energies (18 atoms, 18 k-points, bands at 2 k-points, spin-polarised): 3.1 min on 32 vCPUs (Intel Xeon).", "PBEsol+U single point, 2 runs (18 atoms, 2×2×2 k-mesh, spin-polarised): 24 to 27 s each on 4 vCPUs (Intel Xeon).", "PBEsol+U search for the lowest filling of the orbitals (18 atoms, 2×2×2 k-mesh, spin-polarised, light settings): 1.8 min on 4 vCPUs (Intel Xeon).", "r²SCAN+U single point with independent-particle optics, 2 runs (18 atoms, 75 k-points, spin-polarised): 21 s (1 k-point for the optics, 61 empty bands) and 10 min (130 empty bands, k·p interpolation between the k-points) on 16 vCPUs.", "Together these used 7.0 vCPU-hours."]}}